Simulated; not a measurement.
{"formula": "CsCu2Sc3Te6", "space_group": "C2/m", "property": "effective masses", "method": {"name": "r²SCAN+rVV10 without spin–orbit coupling or phonons, as the bare bands' conductivity masses, averaged over each edge's carriers at 300 K", "program": "The DFT code and BoltzTraP2 26.3.1"}, "notes": ["A carrier's mass is the harmonic mean over directions.", "The distance to the next band is the least at one k-point, among the states within 0.1 eV of the edge.", "Spin–orbit coupling on its heavy atoms can change the masses markedly.", "Coordinates of k are in the reciprocal axes of the conventional cell.", "The remaining notes are on the crystal's structure and ground state.", "r²SCAN+rVV10 puts Cu's and Ag's filled d levels too high, so such a compound's gap is typically 0.6 to 1.1 eV too narrow, and can close.", "With spin–orbit coupling a gap in r²SCAN+rVV10 is usually too narrow, so it needn't be nearer the real one than the gap without."], "caution": "Some of these results are doubtful; see the notes after them.", "values": {"electron_mass_mₑ": 0.64, "electron_masses_by_direction_mₑ": {"at 6° from a": 0.36, "along b": 0.72, "at 6° from the normal to the ab plane": 1.9}, "electron_density_of_states_mass_mₑ": 1.4, "effective_density_of_conduction_states_at_300_K_per_cm3": 4.4e+19, "conduction_bottom_at": "zone-boundary point k = (0.5, 0.5, 0)", "distance_to_the_next_conduction_band_eV": 0.44, "hole_mass_mₑ": 0.27, "hole_masses_by_direction_mₑ": {"along b": 0.13, "at 3° from [10−1]": 0.4, "at 27° from the normal to the ab plane": 1.2}, "hole_density_of_states_mass_mₑ": 0.36, "effective_density_of_valence_states_at_300_K_per_cm3": 5.5e+18, "valence_top_at": "Γ", "distance_to_the_next_valence_band_eV": 0.41}, "structure": {"cell": {"a": 17.808, "b": 4.14, "c": 10.281, "beta": 113.4}, "sites": [["Cs", "2a", 0, 0, 0], ["Cu", "4i", 0.2744, 0, 0.0835], ["Sc", "2c", 0, 0, 0.5], ["Sc", "4i", 0.2883, 0, 0.3651], ["Te", "4i", 0.1401, 0, 0.4225], ["Te", "4i", 0.2981, 0, 0.8517], ["Te", "4i", 0.4267, 0, 0.2848]], "relaxed_in": "r²SCAN+rVV10", "starting_structure": "a calculated one from the Materials Project"}, "ground_state": {"method": "r²SCAN+rVV10", "program": "dft", "energy_above_hull_meV_per_atom": 0, "magnetic_order": "none"}, "notes_on_the_results": {"notes": ["The gap of these bands, 0.19 eV, is well under HSE06's with spin–orbit coupling, 0.47, so a light band's mass is probably too light."], "on_the_method": {"known_error": "These bands' gap is far from HSE06's, which our tests don't cover, and a light band's mass can then be off by a factor of two or more."}}, "run_times": {"this_property": ["r²SCAN+rVV10 single point with band energies, 6 runs (12 atoms, 81 k-points): from 12 s (bands at 50 k-points) to 31 s (bands at 320 k-points) on 16 vCPUs (AMD EPYC), summing to 2.1 min.", "BoltzTraP2, band interpolation and Boltzmann transport (12 atoms, 3 bands, 733 irreducible k-points): 24 s on 4 vCPUs (Intel Xeon).", "Together these used 36 vCPU-minutes."]}}